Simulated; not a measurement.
{"formula": "LiB3O5", "space_group": "Pna2_1", "property": "an insulator's optical gap, which is its quasiparticle gap less the exciton's binding", "method": {"name": "G₀W₀ with the Bethe–Salpeter equation, starting from the crystal as relaxed in r²SCAN", "program": "dft", "as_run": ["Optical gap by G₀W₀ and the Bethe–Salpeter equation, in the DFT code, from r²SCAN's states on its structure from r²SCAN. Spin–orbit coupling, phonons and the ions' screening are left out."], "by_quantity": ["optical gap: G₀W₀ and the Bethe–Salpeter equation, for the lowest exciton, which may be dark or indirect"], "in_general": "The lowest singlet exciton's binding energy is taken off G₀W₀'s gap from r²SCAN, which copper can make 1 eV too low. Spin–orbit coupling, phonons and the ions' screening are left out. The result missed 45 measured optical gaps above 3 eV by 0.4 eV on average, against HSE06's 0.8. It was 0.3 eV too high in d⁰ and f⁰ oxides under 5 eV, probably partly because our basis is incomplete, and averaged 0.3 too low above 5 eV. The DFT code calculates the quasiparticle levels and solves the equation. Our own scripts extrapolate both in k-points and basis, subtract the binding from the gap, and use the Wannier–Mott formula for an exciton that is too wide.", "caveats": ["No parameter was fitted to measurement, but r²SCAN is G₀W₀'s usual start here because it came nearest to measured gaps in tests, which may have included this crystal."]}, "notes": ["Optical gap by G₀W₀ and the Bethe–Salpeter equation, in the DFT code, from r²SCAN's states on its structure from r²SCAN. Spin–orbit coupling, phonons and the ions' screening are left out."], "structure": {"cell": {"a": 8.384, "b": 7.346, "c": 5.188}, "sites": [["Li", "4a", 0.0826, 0.0684, 0], ["B", "4a", 0.0093, 0.6647, 0.1367], ["B", "4a", 0.1576, 0.7486, 0.7589], ["B", "4a", 0.1949, 0.4422, 0.9405], ["O", "4a", 0.0589, 0.7986, 0.9628], ["O", "4a", 0.0853, 0.5032, 0.141], ["O", "4a", 0.1164, 0.2941, 0.7932], ["O", "4a", 0.1601, 0.8733, 0.5635], ["O", "4a", 0.2405, 0.5901, 0.7595]], "relaxed_in": "r²SCAN", "starting_structure": "a measured one from the Crystallography Open Database"}, "values": {"optical_gap_by_G₀W₀_and_the_Bethe–Salpeter_equation_in_eV": 8.57, "energy_of_the_lowest_direct_exciton_by_G₀W₀_and_the_Bethe–Salpeter_equation_in_eV": 8.57, "excess_of_the_least_direct_gap_over_the_band_gap_by_G₀W₀_before_the_exciton_in_eV": 0, "binding_energy_of_the_exciton_that_the_optical_gap_counts_in_eV": 1.44, "band_gap_by_G₀W₀_before_the_exciton_in_eV": 10.01, "is_found_to_have_a_dark_or_weak_lowest_exciton_with_no_bright_line_within_0.4_eV_(counted_as_no_if_its_brightness_isn't_calculated)": false}, "notes_on_the_results": {"notes": ["Band gap by G₀W₀: 10.01 eV, direct, at Γ. Other k-points, in another valley or along a flat band, lie so near an edge in energy that whether the gap is direct is too close to tell. Taken at face value, the valence band is 0.02 eV lower at a point near k = (0, 0.33, 0) than at Γ. Here k is in the reciprocal axes of the conventional cell.", "On r²SCAN's bands, all moved by one shift, the equation binds the lowest singlet exciton by 1.67 eV below the least direct gap, with an electronic permittivity of 2.39 in the random-phase approximation, after numerical corrections to the 1.52 and 1.52 eV that meshes of 36 and 64 k-points give. On G₀W₀'s own levels, by a run on a coarse mesh, that becomes 1.44 eV.", "The lowest singlet is bright.", "Optical gap: 8.57 eV, with a numerical error of about 0.16 eV."], "on_the_method": {"uncertainty_of_the_calculation": {"optical gap": "0.16 eV"}}}, "run_times": {"this_calculation": ["G₀W₀@r²SCAN quasiparticle energies with their ground state, 4 runs (36 atoms): from 2.3 min (2 k-points, 810 bands, 100 eV screening cutoff) to 18 min (2 k-points, 1,622 bands, 165 eV screening cutoff) on 4 vCPUs, summing to 39 min.", "G₀W₀@r²SCAN quasiparticle energies with their ground state, 2 runs (36 atoms): 17 min (2 k-points, 3,126 bands, 260 eV screening cutoff) and 25 min (24 k-points, 810 bands, 100 eV screening cutoff) on 16 vCPUs (Intel Xeon).", "r²SCAN single point with band energies, 3 runs (36 atoms): from 11 s (120 k-points, bands at 16 k-points) to 40 s (120 k-points, bands at 53 k-points) on 16 vCPUs, summing to 64 s.", "r²SCAN DFPT permittivity and Born charges with their ground state (36 atoms, 54 k-points): 3.0 min on 16 vCPUs (Intel Xeon).", "BSE@r²SCAN singlet and triplet excitons with their ground state and RPA screening, 4 runs (36 atoms, 25 valence and 10 conduction bands, 257 empty bands in the screening, 50 eV screening cutoff): from 56 s (24 k-points) to 4.4 min (64 k-points) on 16 vCPUs, summing to 10 min.", "BSE@r²SCAN singlet and triplet excitons with their ground state and RPA screening (36 atoms, 24 k-points, 49 valence and 27 conduction bands, 837 empty bands in the screening, 110 eV screening cutoff): 5.4 min on 32 vCPUs (Intel Xeon).", "BSE@G₀W₀@r²SCAN singlet exciton with its quasiparticle energies and ground state (36 atoms, 36 k-points, 25 valence and 10 conduction bands, 726 empty bands in the screening, 100 eV screening cutoff): 27 min on 16 vCPUs (Intel Xeon).", "Together these used 28 vCPU-hours."]}}